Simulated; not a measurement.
{"material": "Hf₂Ni on ZnSe(001)", "family": "metallic compounds on III–V and II–VI semiconductors", "design": {"semiconductor": "ZnSe", "face": "(001)", "contact": "Hf2Ni"}, "name": "Hf₂Ni on ZnSe(001)", "semiconductor": "ZnSe", "semiconductor_face": "(001)", "contact": "Hf2Ni", "contact_structure": "relaxed from COD 1524523", "contact_space_group": "I4/mcm", "spin": "none, so any magnetic order is left out", "terminating_element": null, "segregated_element": null, "method": "Periodic cells of alternating semiconductor and contact, each with two interfaces and its own orientation of the contact, which takes the strain. The learned potential PET-MAD chose each cell's endings and arrangement. Our DFT code then relaxed all but the semiconductor's middle in r²SCAN (PAW, 480 eV). A barrier joins r²SCAN's Fermi level to the bulk's HSE06 band edges through the electrostatic potential in that middle, with spin–orbit coupling in the valence edge. It and the interface energy are means of the cell's two interfaces. The interface energy is against the bulk semiconductor and the strained contact, whose strain energy is the learned potential's, at the chemical potentials given, which are in the middle of any range that is left free, and against the pure element for any added atoms. That with no reservoir has each cell at the potentials that favour it least, of those that the two crystals allow. A relaxation has settled once its forces are under 0.12 eV/Å and the next step promises under 0.03 eV, or once they are under 0.35 eV/Å and two steps have gained under 0.03 eV.", "check_against_measurements": {"summary": "This method failed its comparison with measurements on such contacts. Against 47 published barriers of cleanly laid contacts on III–V crystals, nearly all pure metals and two on an antimony-covered face, it was 0.30 eV off (root mean square), and 0.19 eV too low on average. The difference between two contacts on one crystal was 0.22 eV off, which is worse than the 0.17 eV of predicting none, though the difference between two semiconductors under one metal did beat that. These compounds, the ordered alloys and interface energies are unchecked. So these values are this method's, and aren't known to be a real contact's.", "properties": {}}, "notes": ["every interface is clean and at 0 K; the search lets the outer 3 to 4 Å of each crystal mix, which for a reactive metal can take up most or all of the contact, as that may be only 11 Å thick", "the search is short and can miss the lowest arrangement, and the barriers have no image lowering or band bending", "the k-mesh is shifted to leave out the zone's centre, so states at a band's very edge aren't sampled; a negative barrier means that the Fermi level lies in the band, and its size is rough", "VASP supplied the band edges' small steps from the k-mesh to the true extrema, and the spin–orbit shift", "the comparison with measurements above has no II–VI crystal; in a separate one, electron barriers on ZnS, ZnTe and CdTe were nearly 0.4 eV too low"], "caution": "Some of these results are doubtful; see the notes after them.", "electron_barrier_eV": 0.97, "hole_barrier_eV": 1.32, "hse06_band_gap_eV": 2.29, "interface_energy_J_per_m2": -0.04, "interface_energy_with_no_reservoir_J_per_m2": 0.62, "values_are": "means over the cells", "cells_without_a_result": 0, "barrier_standard_error_eV": 0.33, "barrier_standard_error_is": "from the difference between a cell's two interfaces", "chemical_potentials_against_the_elements_eV": {"Zn": -0.85, "Se": -0.85, "Hf": -0.24, "Ni": -0.48}, "cells": [{"contact_face": "(001)", "contact_strains_percent": [-0.6, -0.6], "area_angstrom2": 80.3, "formula": "Hf40Ni20Se47Zn39", "electron_barrier_eV": 0.86, "hole_barrier_eV": 1.43, "interface_energy_J_per_m2": 0.02, "rough_electron_barriers_at_the_semiconductors_upper_and_lower_faces_from_the_field_in_its_middle_eV": [1.43, 0.28], "k_mesh": [4, 4, 1], "largest_force_eV_per_angstrom": 0.062, "relaxation_settled": true, "thickest_mixed_layer_angstrom": 0.3, "contact_atoms": 60, "contact_atoms_over_3.6_angstrom_from_the_semiconductors": 37, "structure_from_the_learned_potential": {"lattice_angstrom": [[4.007, 8.015, 0.0], [-8.015, 4.007, 0.0], [-2.566, 1.956, 37.676]], "species": ["Ni", "Ni", "Ni", "Ni", "Hf", "Hf", "Hf", "Hf", "Hf", "Hf", "Hf", "Hf", "Se", "Ni", "Ni", "Se", "Se", "Se", "Se", "Se", "Se", "Zn", "Zn", "Zn", "Zn", "Zn", "Se", "Se", "Se", "Se", "Se", "Zn", "Zn", "Zn", "Zn", "Zn", "Se", "Se", "Se", "Se", "Se", "Zn", "Zn", "Zn", "Zn", "Zn", "Se", "Se", "Se", "Se", "Se", "Zn", "Zn", "Zn", "Zn", "Zn", "Se", "Se", "Se", "Se", "Se", "Zn", "Zn", "Zn", "Zn", "Zn", "Se", "Se", "Se", "Se", "Se", "Zn", "Zn", "Zn", "Zn", "Zn", "Se", "Se", "Se", "Se", "Se", "Zn", "Zn", "Zn", "Zn", "Zn", "Se", "Se", "Se", "Se", "Se", "Zn", "Zn", "Zn", "Zn", "Se", "Se", "Se", "Se", "Se", "Ni", "Ni", "Hf", "Hf", "Hf", "Hf", "Hf", "Hf", "Hf", "Hf", "Ni", "Ni", "Ni", "Ni", "Hf", "Hf", "Hf", "Hf", "Hf", "Hf", "Hf", "Hf", "Ni", "Ni", "Ni", "Ni", "Hf", "Hf", "Hf", "Hf", "Hf", "Hf", "Hf", "Hf", "Ni", "Ni", "Ni", "Ni", "Hf", "Hf", "Hf", "Hf", "Hf", "Hf", "Hf", "Hf"], "cartesian_positions_angstrom": [[0.466, 1.976, -15.35], [-1.608, 8.014, -15.209], [-3.503, 4.016, -15.135], [2.502, 5.97, -15.073], [0.828, 7.683, -14.103], [-5.19, 5.654, -13.894], [-1.808, 5.612, -13.838], [0.848, 4.244, -13.835], [-1.814, 2.372, -13.865], [-1.113, 10.448, -13.759], [-3.892, 11.73, -13.657], [-3.942, 8.412, -13.62], [-1.432, 8.028, -12.809], [-3.489, 4.151, -12.663], [2.176, 6.091, -12.518], [0.758, 2.027, -12.211], [2.053, 8.479, -11.983], [-3.911, 6.288, -11.517], [0.09, 5.323, -11.504], [-3.739, 10.055, -11.444], [-4.272, 2.65, -11.121], [-1.907, 5.96, -10.057], [-5.982, 6.028, -10.046], [2.11, 5.972, -9.963], [-2.363, 1.904, -9.823], [-2.075, 10.104, -9.618], [-1.963, 3.989, -8.579], [-1.952, 7.943, -8.561], [-5.974, 7.987, -8.571], [1.981, 7.936, -8.48], [-6.079, 4.168, -8.434], [0.029, 4.009, -7.123], [-3.982, 4.032, -7.112], [-3.98, 7.978, -7.115], [-0.011, 7.985, -7.04], [3.961, 8.049, -7.009], [-0.003, 10.03, -5.708], [-3.996, 6.009, -5.685], [-4.001, 9.994, -5.705], [-0.012, 2.046, -5.667], [0.001, 5.98, -5.678], [2.004, 6.011, -4.25], [-2.004, 2.004, -4.25], [-2.004, 6.011, -4.25], [-2.004, 10.018, -4.25], [-6.011, 6.011, -4.25], [2.004, 8.014, -2.834], [-2.004, 4.007, -2.834], [-2.004, 8.014, -2.834], [-6.011, 4.007, -2.834], [-6.011, 8.014, -2.834], [-4.007, 8.014, -1.417], [0.0, 0.0, -1.417], [0.0, 4.007, -1.417], [0.0, 8.014, -1.417], [-4.007, 4.007, -1.417], [-4.007, 10.018, 0.0], [0.0, 2.004, 0.0], [0.0, 6.011, 0.0], [0.0, 10.018, 0.0], [-4.007, 6.011, 0.0], [-2.004, 6.011, 1.417], [-2.004, 10.018, 1.417], [-6.011, 6.011, 1.417], [2.004, 6.011, 1.417], [-2.004, 2.004, 1.417], [-2.004, 8.014, 2.834], [-6.011, 4.007, 2.834], [-6.011, 8.014, 2.834], [2.004, 8.014, 2.834], [-2.004, 4.007, 2.834], [0.0, 4.007, 4.25], [0.0, 8.014, 4.25], [-4.007, 4.007, 4.25], [-4.007, 8.014, 4.25], [0.0, 0.0, 4.25], [-0.018, 6.008, 5.678], [-0.037, 10.014, 5.67], [-4.025, 6.011, 5.662], [-3.994, 10.017, 5.66], [0.032, 2.009, 5.656], [-1.992, 2.111, 7.003], [2.01, 5.858, 7.052], [-2.04, 5.925, 7.089], [-2.032, 10.166, 7.133], [-6.008, 5.995, 7.156], [2.059, 8.004, 8.353], [-2.041, 8.039, 8.494], [-2.194, 3.986, 8.534], [-5.778, 7.987, 8.577], [-5.873, 4.038, 8.621], [0.018, 4.059, 9.194], [0.083, 8.182, 9.604], [-3.956, 11.932, 9.671], [-2.448, 8.002, 10.906], [-0.39, 1.991, 11.29], [0.065, 5.749, 11.259], [-4.085, 2.297, 11.284], [-3.839, 5.878, 11.295], [-4.086, 10.157, 11.566], [-0.174, 8.01, 12.065], [-2.225, 3.936, 12.029], [1.716, 6.375, 13.266], [-1.896, 9.611, 13.282], [-4.532, 7.634, 13.258], [-1.798, 6.318, 13.252], [-7.667, 4.342, 13.291], [-2.387, 1.608, 13.304], [0.233, 3.703, 13.296], [-4.442, 4.269, 13.354], [-2.083, 3.965, 14.558], [-0.085, 7.979, 14.596], [-6.08, 6.003, 14.625], [-4.087, 9.937, 14.821], [-3.748, 5.642, 15.892], [2.294, 7.698, 15.896], [-5.791, 8.335, 15.899], [-3.786, 2.278, 15.894], [-0.411, 2.296, 15.867], [-2.433, 8.244, 15.914], [-6.39, 3.601, 15.888], [-0.378, 5.661, 15.851], [-2.074, 3.964, 17.199], [-4.089, 9.98, 17.314], [-6.087, 5.971, 17.256], [-0.066, 7.965, 17.26], [0.266, 3.644, 18.553], [-1.757, 9.631, 18.574], [-1.742, 6.289, 18.556], [-7.751, 4.297, 18.569], [-4.42, 4.269, 18.548], [1.614, 6.312, 18.589], [-2.403, 1.628, 18.562], [-4.4, 7.629, 18.567], [-6.088, 5.958, 19.879], [-0.052, 7.958, 19.9], [-2.07, 3.948, 19.815], [-4.108, 9.992, 19.936], [-3.736, 5.642, 21.211], [2.235, 7.678, 21.348], [-5.77, 8.285, 21.242], [-3.763, 2.28, 21.25], [-0.405, 2.261, 21.213], [-2.439, 8.214, 21.177], [-6.391, 3.628, 21.248], [-0.363, 5.608, 21.24]]}, "structure_relaxed_in_r2scan": {"lattice_angstrom": [[4.007, 8.015, 0.0], [-8.015, 4.007, 0.0], [-2.564, 1.97, 37.71]], "species": ["Ni", "Ni", "Ni", "Ni", "Hf", "Hf", "Hf", "Hf", "Hf", "Hf", "Hf", "Hf", "Se", "Ni", "Ni", "Se", "Se", "Se", "Se", "Se", "Se", "Zn", "Zn", "Zn", "Zn", "Zn", "Se", "Se", "Se", "Se", "Se", "Zn", "Zn", "Zn", "Zn", "Zn", "Se", "Se", "Se", "Se", "Se", "Zn", "Zn", "Zn", "Zn", "Zn", "Se", "Se", "Se", "Se", "Se", "Zn", "Zn", "Zn", "Zn", "Zn", "Se", "Se", "Se", "Se", "Se", "Zn", "Zn", "Zn", "Zn", "Zn", "Se", "Se", "Se", "Se", "Se", "Zn", "Zn", "Zn", "Zn", "Zn", "Se", "Se", "Se", "Se", "Se", "Zn", "Zn", "Zn", "Zn", "Zn", "Se", "Se", "Se", "Se", "Se", "Zn", "Zn", "Zn", "Zn", "Se", "Se", "Se", "Se", "Se", "Ni", "Ni", "Hf", "Hf", "Hf", "Hf", "Hf", "Hf", "Hf", "Hf", "Ni", "Ni", "Ni", "Ni", "Hf", "Hf", "Hf", "Hf", "Hf", "Hf", "Hf", "Hf", "Ni", "Ni", "Ni", "Ni", "Hf", "Hf", "Hf", "Hf", "Hf", "Hf", "Hf", "Hf", "Ni", "Ni", "Ni", "Ni", "Hf", "Hf", "Hf", "Hf", "Hf", "Hf", "Hf", "Hf"], "cartesian_positions_angstrom": [[0.498, 1.988, -15.378], [-1.6, 7.976, -15.212], [-3.483, 4.015, -15.179], [2.501, 5.94, -15.109], [0.861, 7.677, -14.112], [-5.172, 5.642, -13.866], [-1.816, 5.611, -13.846], [0.863, 4.225, -13.82], [-1.778, 2.36, -13.896], [-1.083, 10.433, -13.772], [-3.868, 11.741, -13.695], [-3.943, 8.446, -13.608], [-1.411, 8.03, -12.805], [-3.473, 4.117, -12.687], [2.15, 6.099, -12.49], [0.804, 2.035, -12.171], [2.097, 8.509, -11.994], [-3.869, 6.277, -11.503], [0.053, 5.315, -11.523], [-3.735, 10.056, -11.45], [-4.294, 2.672, -11.087], [-1.889, 5.961, -10.046], [-5.932, 6.015, -10.038], [2.124, 5.986, -10.0], [-2.388, 1.875, -9.859], [-2.098, 10.109, -9.618], [-1.966, 3.97, -8.58], [-1.961, 7.946, -8.54], [-5.971, 8.006, -8.574], [1.97, 7.935, -8.47], [-6.091, 4.169, -8.4], [0.026, 4.012, -7.138], [-3.977, 4.031, -7.112], [-3.992, 7.986, -7.111], [-0.017, 7.985, -7.03], [3.945, 8.06, -6.993], [-0.002, 10.031, -5.697], [-3.997, 6.011, -5.677], [-4.004, 10.0, -5.692], [-0.013, 2.057, -5.654], [-0.001, 5.978, -5.669], [2.004, 6.011, -4.25], [-2.004, 2.004, -4.25], [-2.004, 6.011, -4.25], [-2.004, 10.018, -4.25], [-6.011, 6.011, -4.25], [2.004, 8.014, -2.834], [-2.004, 4.007, -2.834], [-2.004, 8.014, -2.834], [-6.011, 4.007, -2.834], [-6.011, 8.014, -2.834], [-4.007, 8.014, -1.417], [0.0, 0.0, -1.417], [0.0, 4.007, -1.417], [0.0, 8.014, -1.417], [-4.007, 4.007, -1.417], [-4.007, 10.018, 0.0], [0.0, 2.004, 0.0], [0.0, 6.011, 0.0], [0.0, 10.018, 0.0], [-4.007, 6.011, 0.0], [-2.004, 6.011, 1.417], [-2.004, 10.018, 1.417], [-6.011, 6.011, 1.417], [2.004, 6.011, 1.417], [-2.004, 2.004, 1.417], [-2.004, 8.014, 2.834], [-6.011, 4.007, 2.834], [-6.011, 8.014, 2.834], [2.004, 8.014, 2.834], [-2.004, 4.007, 2.834], [0.0, 4.007, 4.25], [0.0, 8.014, 4.25], [-4.007, 4.007, 4.25], [-4.007, 8.014, 4.25], [0.0, 0.0, 4.25], [-0.024, 6.008, 5.664], [-0.036, 10.017, 5.655], [-4.021, 6.012, 5.649], [-3.991, 10.016, 5.646], [0.029, 2.009, 5.641], [-1.994, 2.116, 6.998], [2.006, 5.854, 7.033], [-2.042, 5.935, 7.096], [-2.03, 10.156, 7.135], [-6.01, 5.994, 7.14], [2.066, 8.001, 8.322], [-2.043, 8.038, 8.495], [-2.194, 3.988, 8.524], [-5.785, 7.984, 8.546], [-5.869, 4.045, 8.59], [0.017, 4.052, 9.204], [0.096, 8.171, 9.596], [-3.953, 11.951, 9.66], [-2.466, 7.99, 10.918], [-0.391, 1.982, 11.284], [0.08, 5.738, 11.256], [-4.102, 2.267, 11.275], [-3.87, 5.875, 11.286], [-4.099, 10.183, 11.522], [-0.172, 7.994, 12.011], [-2.188, 3.932, 12.096], [1.715, 6.38, 13.249], [-1.874, 9.61, 13.281], [-4.482, 7.651, 13.215], [-1.772, 6.29, 13.262], [-7.691, 4.326, 13.272], [-2.42, 1.614, 13.306], [0.252, 3.682, 13.297], [-4.437, 4.279, 13.343], [-2.091, 3.966, 14.612], [-0.081, 7.965, 14.624], [-6.064, 5.993, 14.654], [-4.068, 9.943, 14.852], [-3.755, 5.628, 15.917], [2.292, 7.676, 15.913], [-5.77, 8.321, 15.894], [-3.785, 2.282, 15.926], [-0.395, 2.314, 15.893], [-2.435, 8.256, 15.925], [-6.424, 3.63, 15.917], [-0.386, 5.642, 15.891], [-2.074, 3.955, 17.204], [-4.095, 9.984, 17.37], [-6.094, 5.968, 17.29], [-0.064, 7.964, 17.262], [0.27, 3.639, 18.563], [-1.759, 9.624, 18.583], [-1.738, 6.29, 18.56], [-7.739, 4.293, 18.602], [-4.424, 4.289, 18.56], [1.614, 6.333, 18.622], [-2.417, 1.634, 18.564], [-4.425, 7.637, 18.577], [-6.088, 5.96, 19.921], [-0.052, 7.973, 19.936], [-2.066, 3.945, 19.794], [-4.102, 9.994, 19.97], [-3.727, 5.635, 21.196], [2.262, 7.677, 21.372], [-5.744, 8.29, 21.252], [-3.735, 2.285, 21.242], [-0.404, 2.279, 21.242], [-2.429, 8.241, 21.172], [-6.402, 3.624, 21.253], [-0.374, 5.619, 21.245]]}}, {"contact_face": "(101)", "contact_strains_percent": [-2.8, -5.7], "area_angstrom2": 96.3, "formula": "Hf49Ni24Se57Zn48", "electron_barrier_eV": 1.08, "hole_barrier_eV": 1.22, "interface_energy_J_per_m2": -0.11, "rough_electron_barriers_at_the_semiconductors_upper_and_lower_faces_from_the_field_in_its_middle_eV": [1.4, 0.75], "k_mesh": [4, 2, 1], "largest_force_eV_per_angstrom": 0.119, "relaxation_settled": true, "thickest_mixed_layer_angstrom": 1.2, "contact_atoms": 73, "contact_atoms_over_3.6_angstrom_from_the_semiconductors": 41, "structure_from_the_learned_potential": {"lattice_angstrom": [[8.015, 0.0, 0.0], [0.0, 12.022, 0.0], [0.097, 5.445, 38.188]], "species": ["Hf", "Hf", "Hf", "Hf", "Ni", "Ni", "Ni", "Ni", "Hf", "Hf", "Hf", "Hf", "Hf", "Hf", "Hf", "Hf", "Ni", "Ni", "Ni", "Ni", "Hf", "Hf", "Hf", "Hf", "Se", "Se", "Se", "Se", "Se", "Se", "Hf", "Zn", "Se", "Zn", "Zn", "Zn", "Zn", "Zn", "Se", "Se", "Se", "Se", "Se", "Se", "Zn", "Zn", "Zn", "Zn", "Zn", "Zn", "Se", "Se", "Se", "Se", "Se", "Se", "Zn", "Zn", "Zn", "Zn", "Zn", "Zn", "Se", "Se", "Se", "Se", "Se", "Se", "Zn", "Zn", "Zn", "Zn", "Zn", "Zn", "Se", "Se", "Se", "Se", "Se", "Se", "Zn", "Zn", "Zn", "Zn", "Zn", "Zn", "Se", "Se", "Se", "Se", "Se", "Se", "Zn", "Zn", "Zn", "Zn", "Zn", "Zn", "Se", "Se", "Se", "Se", "Se", "Se", "Zn", "Zn", "Zn", "Zn", "Zn", "Zn", "Se", "Se", "Se", "Se", "Se", "Se", "Zn", "Zn", "Zn", "Zn", "Se", "Se", "Zn", "Se", "Se", "Se", "Zn", "Se", "Se", "Se", "Hf", "Hf", "Hf", "Hf", "Ni", "Ni", "Ni", "Ni", "Hf", "Hf", "Hf", "Hf", "Hf", "Hf", "Hf", "Hf", "Ni", "Ni", "Ni", "Ni", "Hf", "Hf", "Hf", "Hf", "Hf", "Hf", "Hf", "Hf", "Ni", "Ni", "Ni", "Ni", "Hf", "Hf", "Hf", "Hf", "Hf", "Hf", "Hf", "Hf", "Ni", "Ni", "Ni", "Ni", "Hf", "Hf", "Hf", "Hf"], "cartesian_positions_angstrom": [[6.683, 7.968, -15.862], [2.685, 4.953, -15.843], [2.715, 10.9, -15.72], [6.706, 1.878, -15.694], [0.193, 5.9, -15.609], [4.249, 2.893, -15.492], [0.208, 11.859, -15.499], [4.227, 8.82, -15.433], [1.818, 1.894, -15.323], [1.817, 7.932, -15.319], [5.762, 10.926, -15.258], [5.774, 4.994, -15.201], [0.265, 3.919, -13.892], [4.23, 0.929, -13.763], [0.193, 9.931, -13.756], [4.273, 6.953, -13.505], [1.806, 5.921, -13.588], [1.814, 11.995, -13.476], [5.891, 3.051, -13.447], [5.81, 8.934, -13.399], [7.392, 6.883, -13.21], [3.487, 4.002, -13.078], [3.385, 10.041, -12.768], [7.389, 1.13, -12.56], [1.756, 8.03, -12.511], [1.809, 2.118, -12.466], [5.788, 11.085, -12.423], [0.918, 11.009, -11.48], [0.636, 5.219, -11.457], [4.865, 2.141, -11.42], [6.201, 4.494, -11.289], [5.71, 7.76, -11.152], [3.977, 5.784, -11.038], [1.104, 1.832, -9.866], [2.611, 10.13, -9.86], [5.026, 10.181, -9.827], [6.701, 1.922, -9.682], [2.059, 5.899, -9.482], [5.94, 8.101, -8.696], [6.135, 4.098, -8.576], [1.924, 8.071, -8.548], [5.988, 11.999, -8.448], [2.041, 3.775, -8.444], [2.035, 0.038, -8.401], [3.98, 8.017, -7.152], [7.923, 8.041, -7.159], [4.103, 3.987, -7.122], [0.01, 11.948, -7.045], [0.055, 4.001, -7.029], [4.021, 0.077, -6.992], [4.031, 2.062, -5.629], [4.014, 6.015, -5.732], [4.005, 10.01, -5.694], [-0.012, 1.974, -5.665], [-0.008, 6.043, -5.709], [-0.014, 9.97, -5.662], [6.011, 10.018, -4.25], [6.011, 2.004, -4.25], [6.011, 6.011, -4.25], [2.004, 10.018, -4.25], [2.004, 2.004, -4.25], [2.004, 6.011, -4.25], [6.011, 12.022, -2.834], [6.011, 4.007, -2.834], [6.011, 8.014, -2.834], [2.004, 12.022, -2.834], [2.004, 4.007, -2.834], [2.004, 8.014, -2.834], [0.0, 8.014, -1.417], [0.0, 0.0, -1.417], [0.0, 4.007, -1.417], [4.007, 8.014, -1.417], [4.007, 0.0, -1.417], [4.007, 4.007, -1.417], [0.0, 10.018, 0.0], [0.0, 2.004, 0.0], [0.0, 6.011, 0.0], [4.007, 10.018, 0.0], [4.007, 2.004, 0.0], [4.007, 6.011, 0.0], [2.004, 6.011, 1.417], [2.004, 10.018, 1.417], [2.004, 2.004, 1.417], [6.011, 6.011, 1.417], [6.011, 10.018, 1.417], [6.011, 2.004, 1.417], [2.004, 8.014, 2.834], [2.004, 12.022, 2.834], [2.004, 4.007, 2.834], [6.011, 8.014, 2.834], [6.011, 12.022, 2.834], [6.011, 4.007, 2.834], [4.007, 4.007, 4.25], [4.007, 8.014, 4.25], [4.007, 0.0, 4.25], [0.0, 4.007, 4.25], [0.0, 8.014, 4.25], [0.0, 0.0, 4.25], [4.013, 5.996, 5.657], [4.045, 10.037, 5.651], [4.001, 1.996, 5.695], [0.01, 6.0, 5.685], [-0.034, 10.015, 5.628], [-0.037, 2.014, 5.672], [1.982, 10.001, 6.994], [6.003, 6.118, 7.086], [1.963, 1.932, 7.083], [2.03, 6.031, 7.111], [6.004, 1.929, 7.138], [6.042, 9.989, 7.137], [2.254, 8.072, 8.42], [5.939, 4.047, 8.532], [1.706, 11.968, 8.505], [2.08, 3.924, 8.546], [5.876, 8.028, 8.591], [6.181, 12.005, 8.645], [3.935, 11.943, 8.771], [0.087, 7.841, 9.202], [-0.012, 4.197, 9.728], [4.082, 4.516, 10.147], [0.582, 6.182, 10.992], [3.579, 8.489, 11.754], [2.899, 5.946, 11.756], [7.34, 9.272, 12.098], [6.777, 3.14, 12.07], [2.515, 0.028, 12.166], [1.693, 9.613, 12.744], [2.114, 3.197, 13.073], [6.071, 0.125, 13.144], [6.033, 6.294, 13.129], [4.507, 4.261, 13.441], [0.502, 7.209, 13.486], [4.326, 10.274, 13.628], [0.415, 1.293, 13.648], [6.139, 8.392, 14.147], [2.131, 5.323, 14.147], [6.005, 2.265, 14.19], [1.994, 11.325, 14.369], [7.696, 4.338, 14.303], [3.655, 7.312, 14.278], [3.648, 1.3, 14.38], [7.637, 10.347, 14.569], [6.121, 6.328, 15.912], [2.112, 9.282, 15.93], [2.098, 3.321, 15.936], [6.05, 0.344, 16.016], [7.669, 2.425, 16.136], [3.695, 5.425, 16.163], [3.652, 11.4, 16.206], [7.699, 8.364, 16.208], [5.184, 3.363, 16.397], [5.175, 9.32, 16.425], [1.204, 6.319, 16.415], [1.155, 0.362, 16.542], [3.656, 1.374, 18.017], [-0.391, 10.343, 18.042], [3.667, 7.341, 18.055], [-0.358, 4.357, 18.017], [5.236, 5.289, 18.347], [1.209, 2.33, 18.356], [5.202, 11.302, 18.376], [1.223, 8.275, 18.353], [2.785, 4.374, 18.648], [6.761, 1.387, 18.703], [2.776, 10.361, 18.671], [6.784, 7.362, 18.663], [5.213, 3.349, 20.206], [1.202, 0.322, 20.138], [5.218, 9.326, 20.223], [1.222, 6.309, 20.178], [6.779, 5.429, 20.517], [2.758, 2.418, 20.489], [6.765, 11.393, 20.497], [2.782, 8.384, 20.488], [4.341, 6.326, 20.879], [0.33, 3.366, 20.839], [4.326, 0.359, 20.784], [0.32, 9.306, 20.848]]}, "structure_relaxed_in_r2scan": {"lattice_angstrom": [[8.015, 0.0, 0.0], [0.0, 12.022, 0.0], [0.029, 5.432, 38.197]], "species": ["Hf", "Hf", "Hf", "Hf", "Ni", "Ni", "Ni", "Ni", "Hf", "Hf", "Hf", "Hf", "Hf", "Hf", "Hf", "Hf", "Ni", "Ni", "Ni", "Ni", "Hf", "Hf", "Hf", "Hf", "Se", "Se", "Se", "Se", "Se", "Se", "Hf", "Zn", "Se", "Zn", "Zn", "Zn", "Zn", "Zn", "Se", "Se", "Se", "Se", "Se", "Se", "Zn", "Zn", "Zn", "Zn", "Zn", "Zn", "Se", "Se", "Se", "Se", "Se", "Se", "Zn", "Zn", "Zn", "Zn", "Zn", "Zn", "Se", "Se", "Se", "Se", "Se", "Se", "Zn", "Zn", "Zn", "Zn", "Zn", "Zn", "Se", "Se", "Se", "Se", "Se", "Se", "Zn", "Zn", "Zn", "Zn", "Zn", "Zn", "Se", "Se", "Se", "Se", "Se", "Se", "Zn", "Zn", "Zn", "Zn", "Zn", "Zn", "Se", "Se", "Se", "Se", "Se", "Se", "Zn", "Zn", "Zn", "Zn", "Zn", "Zn", "Se", "Se", "Se", "Se", "Se", "Se", "Zn", "Zn", "Zn", "Zn", "Se", "Se", "Zn", "Se", "Se", "Se", "Zn", "Se", "Se", "Se", "Hf", "Hf", "Hf", "Hf", "Ni", "Ni", "Ni", "Ni", "Hf", "Hf", "Hf", "Hf", "Hf", "Hf", "Hf", "Hf", "Ni", "Ni", "Ni", "Ni", "Hf", "Hf", "Hf", "Hf", "Hf", "Hf", "Hf", "Hf", "Ni", "Ni", "Ni", "Ni", "Hf", "Hf", "Hf", "Hf", "Hf", "Hf", "Hf", "Hf", "Ni", "Ni", "Ni", "Ni", "Hf", "Hf", "Hf", "Hf"], "cartesian_positions_angstrom": [[6.669, 7.973, -15.847], [2.714, 4.951, -15.884], [2.707, 10.901, -15.758], [6.751, 1.915, -15.769], [0.21, 5.909, -15.637], [4.25, 2.88, -15.502], [0.189, 11.854, -15.476], [4.209, 8.841, -15.422], [1.829, 1.894, -15.282], [1.838, 7.926, -15.29], [5.794, 10.941, -15.215], [5.793, 4.996, -15.219], [0.275, 3.948, -13.898], [4.245, 0.942, -13.754], [0.212, 9.918, -13.724], [4.325, 6.939, -13.517], [1.853, 5.942, -13.611], [1.861, 11.991, -13.459], [5.87, 3.099, -13.486], [5.846, 8.948, -13.373], [7.405, 6.876, -13.196], [3.461, 3.971, -13.068], [3.416, 10.026, -12.768], [7.383, 1.119, -12.708], [1.738, 8.045, -12.49], [1.762, 2.139, -12.451], [5.776, 11.11, -12.385], [0.927, 11.019, -11.461], [0.605, 5.209, -11.433], [4.86, 2.156, -11.415], [6.18, 4.519, -11.324], [5.644, 7.769, -11.142], [3.95, 5.795, -11.026], [1.071, 1.819, -9.853], [2.595, 10.134, -9.848], [5.008, 10.17, -9.836], [6.689, 1.927, -9.666], [2.038, 5.893, -9.48], [5.945, 8.115, -8.69], [6.124, 4.099, -8.568], [1.929, 8.07, -8.541], [5.988, 11.978, -8.452], [2.036, 3.766, -8.442], [2.049, 0.04, -8.394], [3.987, 8.011, -7.154], [7.92, 8.04, -7.168], [4.111, 3.984, -7.134], [0.012, 11.934, -7.052], [0.045, 4.003, -7.035], [4.036, 0.075, -6.985], [4.03, 2.061, -5.622], [4.014, 6.01, -5.722], [4.005, 10.005, -5.682], [-0.012, 1.969, -5.664], [-0.009, 6.043, -5.7], [-0.012, 9.962, -5.652], [6.011, 10.018, -4.25], [6.011, 2.004, -4.25], [6.011, 6.011, -4.25], [2.004, 10.018, -4.25], [2.004, 2.004, -4.25], [2.004, 6.011, -4.25], [6.011, 12.022, -2.834], [6.011, 4.007, -2.834], [6.011, 8.014, -2.834], [2.004, 12.022, -2.834], [2.004, 4.007, -2.834], [2.004, 8.014, -2.834], [0.0, 8.014, -1.417], [0.0, 0.0, -1.417], [0.0, 4.007, -1.417], [4.007, 8.014, -1.417], [4.007, 0.0, -1.417], [4.007, 4.007, -1.417], [0.0, 10.018, 0.0], [0.0, 2.004, 0.0], [0.0, 6.011, 0.0], [4.007, 10.018, 0.0], [4.007, 2.004, 0.0], [4.007, 6.011, 0.0], [2.004, 6.011, 1.417], [2.004, 10.018, 1.417], [2.004, 2.004, 1.417], [6.011, 6.011, 1.417], [6.011, 10.018, 1.417], [6.011, 2.004, 1.417], [2.004, 8.014, 2.834], [2.004, 12.022, 2.834], [2.004, 4.007, 2.834], [6.011, 8.014, 2.834], [6.011, 12.022, 2.834], [6.011, 4.007, 2.834], [4.007, 4.007, 4.25], [4.007, 8.014, 4.25], [4.007, 0.0, 4.25], [0.0, 4.007, 4.25], [0.0, 8.014, 4.25], [0.0, 0.0, 4.25], [4.02, 5.998, 5.649], [4.048, 10.037, 5.647], [4.008, 1.996, 5.681], [0.011, 6.0, 5.68], [-0.034, 10.018, 5.625], [-0.032, 2.013, 5.667], [1.98, 10.008, 6.988], [6.004, 6.12, 7.089], [1.972, 1.926, 7.071], [2.037, 6.039, 7.104], [6.007, 1.925, 7.133], [6.045, 9.988, 7.142], [2.271, 8.083, 8.404], [5.924, 4.038, 8.534], [1.708, 11.971, 8.504], [2.099, 3.922, 8.526], [5.883, 8.028, 8.59], [6.197, 12.004, 8.639], [3.944, 11.937, 8.777], [0.104, 7.823, 9.202], [-0.001, 4.21, 9.685], [4.066, 4.498, 10.151], [0.619, 6.162, 10.973], [3.584, 8.48, 11.746], [2.918, 5.94, 11.792], [7.345, 9.269, 12.089], [6.745, 3.137, 12.072], [2.564, 0.044, 12.154], [1.718, 9.658, 12.682], [2.14, 3.181, 13.057], [6.113, 0.119, 13.155], [6.047, 6.291, 13.128], [4.518, 4.254, 13.411], [0.505, 7.216, 13.443], [4.375, 10.274, 13.619], [0.435, 1.299, 13.676], [6.139, 8.37, 14.199], [2.101, 5.313, 14.132], [5.996, 2.259, 14.199], [2.023, 11.287, 14.367], [7.693, 4.332, 14.305], [3.645, 7.337, 14.305], [3.653, 1.293, 14.367], [7.652, 10.349, 14.535], [6.126, 6.346, 15.896], [2.115, 9.322, 15.96], [2.109, 3.317, 15.887], [6.058, 0.336, 16.0], [7.709, 2.454, 16.149], [3.721, 5.447, 16.171], [3.692, 11.418, 16.229], [7.74, 8.389, 16.255], [5.194, 3.361, 16.435], [5.201, 9.334, 16.487], [1.217, 6.336, 16.417], [1.147, 0.351, 16.572], [3.644, 1.36, 18.0], [-0.38, 10.329, 18.057], [3.674, 7.317, 18.035], [-0.351, 4.342, 17.993], [5.222, 5.264, 18.359], [1.194, 2.32, 18.356], [5.186, 11.3, 18.372], [1.224, 8.242, 18.367], [2.758, 4.365, 18.662], [6.736, 1.378, 18.701], [2.751, 10.351, 18.714], [6.773, 7.333, 18.696], [5.18, 3.362, 20.201], [1.185, 0.342, 20.138], [5.209, 9.35, 20.187], [1.184, 6.324, 20.195], [6.735, 5.426, 20.53], [2.725, 2.446, 20.512], [6.729, 11.429, 20.507], [2.771, 8.389, 20.51], [4.294, 6.333, 20.911], [0.278, 3.381, 20.852], [4.278, 0.39, 20.815], [0.291, 9.323, 20.847]]}}], "notes_on_the_results": {"notes": ["in cells 1 and 2 the two interfaces together are rich in the semiconductor's anions, as the search could choose among a face's endings and add atoms; a real contact with fewer to draw on could have another barrier", "a negative interface energy may mean that the two crystals gain by reacting, or may come from where a free chemical potential was put in its range. The barrier is that of the arrangements found, and another search could give a different one", "the search could add or remove atoms at the chemical potentials given, as if from a reservoir, and the interface energy includes what that gained; had the two crystals been their only source, with pure elements left over, the same cells would give 0.62 J/m², or less if those elements reacted in turn", "the calculated gap is 0.2 to 0.4 eV narrower than the measured one"]}, "run_times": ["structure search with the learned potential PET-MAD, 2 runs (146 to 178 atoms): 400 to 533 s each on 16 vCPUs (Intel Xeon).", "r²SCAN relaxation in our DFT code (146 atoms): 402 s on 16 vCPUs (AMD EPYC).", "r²SCAN single point in our DFT code (146 atoms): 818 s on 60 vCPUs (AMD EPYC).", "r²SCAN relaxation in our DFT code (178 atoms): 217 s on 60 vCPUs (AMD EPYC).", "r²SCAN single point in our DFT code (178 atoms): 236 s on 60 vCPUs (AMD EPYC)."]}